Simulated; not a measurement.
{"series": "The I3 (T2) stacking fault on (0 0 0 1) in wurtzite crystals", "what_changes": "the crystal", "about": "These values are gathered from the members' own records, and the series may have further members that aren't given here. A pair of members is compared in the methods that have both. The methods disagree on it if two put it in opposite orders, each by more than any stated margin, and it's otherwise too close to tell if one is within that margin. Signs are counted likewise. A percentage is null where the mean size is within the margin. Agreement between methods doesn't show that they're right.", "quantities": [{"quantity": "the fault's energy, in mJ/m²", "methods_and_checks": ["r²SCAN relaxed a member in our DFT code, with plane waves and PAW, and any other functional is a single point on that structure, scaled to its own volume but for HSE06 and TASK. Against measured intrinsic, I2 and single Shockley faults in 20 semiconductors, the median error was 10% (6 mJ/m²) in r²SCAN, 11% in HSE06, 18% in PBEsol and 29% in LDA. r²SCAN missed by a factor of 1.7 to 4.6 in ZnO, where it was low, and in GaN, InN, BeO, ZnS and ZnSe, where it was high. Other stackings' energies weren't checked."], "members": [{"member": "BeO", "r2SCAN": 72.8, "HSE06": 84.7, "PBEsol": 67.0, "LDA": 61.9}, {"member": "BN", "r2SCAN": -253.0, "HSE06": -253.0, "PBEsol": -231.0, "LDA": -247.0}, {"member": "AlN", "r2SCAN": 210.0, "HSE06": 231.0, "PBEsol": 193.0, "LDA": 199.0}, {"member": "SiC", "r2SCAN": -58.8, "HSE06": -46.3, "PBEsol": -50.0, "LDA": -53.3}, {"member": "ZnO", "r2SCAN": 68.1, "HSE06": 81.7, "PBEsol": 53.3, "LDA": 51.2}, {"member": "ZnS", "r2SCAN": -13.8, "HSE06": -7.1, "PBEsol": -14.7, "LDA": -18.8}, {"member": "GaN", "r2SCAN": 50.0, "HSE06": 68.7, "PBEsol": 40.7, "LDA": 37.5}, {"member": "GaP", "r2SCAN": -55.0, "HSE06": -46.6, "PBEsol": -49.0, "LDA": -53.7}, {"member": "GaAs", "r2SCAN": -57.2, "HSE06": -49.8, "PBEsol": -54.4, "LDA": -58.7, "r2SCAN in VASP": -52.8}, {"member": "CdS", "r2SCAN": 12.1, "HSE06": 11.8, "PBEsol": 7.3, "LDA": 4.4}, {"member": "CdSe", "r2SCAN": 1.2, "HSE06": 0.8, "PBEsol": -3.1, "LDA": -6.1}, {"member": "InN", "r2SCAN": 83.4, "HSE06": 101.0, "PBEsol": 68.0, "LDA": 68.0}, {"member": "InP", "r2SCAN": -22.5, "HSE06": -19.6, "PBEsol": -23.0, "LDA": -26.9}, {"member": "InAs", "r2SCAN": -30.2, "HSE06": -27.6, "PBEsol": -32.4, "LDA": -36.3}], "agreement": {"margin": 2.0, "all methods": {"on_each_member's_sign": {"agree": 13, "disagree": 0, "too_close_to_tell": 1}, "on_each_pair's_order": {"agree": 88, "disagree": 0, "too_close_to_tell": 3}}, "HSE06 against r2SCAN": {"on_each_member's_sign": {"agree": 13, "disagree": 0, "too_close_to_tell": 1}, "on_each_pair's_order": {"agree": 89, "disagree": 0, "too_close_to_tell": 2}, "mean_difference": 8.76, "mean_absolute_difference_as_percent_of_the_mean_size": 12.5, "mean_absolute_difference_in_changes_between_members_as_percent_of_their_mean_size": 7.8}, "PBEsol against r2SCAN": {"on_each_member's_sign": {"agree": 13, "disagree": 0, "too_close_to_tell": 1}, "on_each_pair's_order": {"agree": 88, "disagree": 0, "too_close_to_tell": 3}, "mean_difference": -2.53, "mean_absolute_difference_as_percent_of_the_mean_size": 11.6, "mean_absolute_difference_in_changes_between_members_as_percent_of_their_mean_size": 10.7}, "LDA against r2SCAN": {"on_each_member's_sign": {"agree": 13, "disagree": 0, "too_close_to_tell": 1}, "on_each_pair's_order": {"agree": 89, "disagree": 0, "too_close_to_tell": 2}, "mean_difference": -6.14, "mean_absolute_difference_as_percent_of_the_mean_size": 11.3, "mean_absolute_difference_in_changes_between_members_as_percent_of_their_mean_size": 7.5}}}, {"quantity": "the narrowing of the gap in the repeated cell, in eV", "methods_and_checks": ["Repeating the fault confines an edge that it doesn't bind, which lessens a narrowing or makes it negative. A lone fault has no such part. r²SCAN relaxed a member in our DFT code, with plane waves and PAW, and any other functional is a single point on that structure, scaled to its own volume but for HSE06 and TASK. Against 12 measured falls of an exciton's energy at stacking faults, HSE06's narrowing had a median error of 23% (0.03 eV). It was within 15% for six of seven faults in 4H-SiC and 78% too large for the (4,1) fault, and 31 to 52% too small in GaN, ZnO and GaAs. Other boundaries' levels weren't checked. Cells half as long again moved five narrowings by 0.02 eV (14%) on average, and more than doubled 3C-SiC's, which is polar."], "members": [{"member": "BeO", "HSE06": 0.06, "r2SCAN": 0.061, "TASK": 0.076}, {"member": "BN", "HSE06": -0.049, "r2SCAN": -0.048, "TASK": -0.046}, {"member": "AlN", "HSE06": 0.239, "r2SCAN": 0.182, "TASK": 0.387}, {"member": "SiC", "HSE06": -0.01, "r2SCAN": -0.006, "TASK": 0.0}, {"member": "ZnO", "HSE06": 0.061, "r2SCAN": 0.051, "TASK": 0.073}, {"member": "ZnS", "HSE06": 0.011, "r2SCAN": 0.011, "TASK": 0.018}, {"member": "GaN", "HSE06": 0.069, "r2SCAN": 0.063, "TASK": 0.08}, {"member": "GaP", "HSE06": 0.005, "r2SCAN": 0.0, "TASK": 0.028}, {"member": "GaAs", "HSE06": 0.0, "r2SCAN": 0.001, "TASK": -0.002}, {"member": "CdS", "HSE06": 0.021, "r2SCAN": 0.022, "TASK": 0.03}, {"member": "CdSe", "HSE06": 0.013, "r2SCAN": 0.014, "TASK": 0.019}, {"member": "InN", "HSE06": 0.072, "r2SCAN": 0.055, "TASK": 0.08}, {"member": "InP", "HSE06": 0.011, "r2SCAN": 0.011, "TASK": 0.015}, {"member": "InAs", "HSE06": 0.006, "r2SCAN": 0.007, "TASK": 0.009}], "agreement": {"margin": 0.01, "all methods": {"on_each_member's_sign": {"agree": 10, "disagree": 0, "too_close_to_tell": 4}, "on_each_pair's_order": {"agree": 64, "disagree": 1, "too_close_to_tell": 26}}, "r2SCAN against HSE06": {"on_each_member's_sign": {"agree": 10, "disagree": 0, "too_close_to_tell": 4}, "on_each_pair's_order": {"agree": 66, "disagree": 0, "too_close_to_tell": 25}, "mean_difference": -0.00607, "mean_absolute_difference_as_percent_of_the_mean_size": 16.7, "mean_absolute_difference_in_changes_between_members_as_percent_of_their_mean_size": 19.7}, "TASK against HSE06": {"on_each_member's_sign": {"agree": 10, "disagree": 0, "too_close_to_tell": 4}, "on_each_pair's_order": {"agree": 67, "disagree": 0, "too_close_to_tell": 24}, "mean_difference": 0.0184, "mean_absolute_difference_as_percent_of_the_mean_size": 41.8, "mean_absolute_difference_in_changes_between_members_as_percent_of_their_mean_size": 39.9}}}]}